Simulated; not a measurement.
{"material": "rutile TiO₂, as a (110) film strained 50% of the way to the lattice of SnO₂", "wanted": "its permittivity, soft modes and gap, as a capacitor's dielectric", "series": ["rutile TiO₂, as a (110) film strained 50% of the way to the lattice of an electrode: the electrode changes", "rutile TiO₂, as a (110) film strained towards the lattice of SnO₂: the share of the misfit changes", "rutile TiO₂, as a (hkl) film strained 50% of the way to the lattice of SnO₂: the film's plane changes"], "method": "Plane-wave PAW DFT in VASP 6.6.1 (a patched build, r10), at 0 K and without spin, in a neutral periodic cell, Ti₈O₁₆. It has a cutoff of 600 eV, mostly the GW potentials, a correction for Pulay stress, and 16 k-points, moved a quarter of a step off Γ. The learned potential PET-MAD searched for distortions from 33 shaken starts, and PBEsol relaxed its lowest 3 minima and went on from the lowest. As that was polar, PBEsol also relaxed three starts with rutile's vibration at (½, ½, ¼) in place of the polar shift, of which none ended clearly lower. Each functional relaxed the atoms and the lattice itself, and went on downhill wherever a vibration at Γ was unstable, alone or with a strain, whose stiffness was taken from the learned potential. So only distortions with this cell's period were tried. The film is a bulk cell with no surfaces, which can stretch and shear out of its plane. Its strain is counted from the stress-free cell's lattice in the same functional, made tetragonal at its own volume, and is positive in tension. The electrode gives only its lattice, which is relaxed in that functional without spin. The misfit is between the two crystals' lattices, each averaged to its ideal phase's symmetry. Force constants are by central differences: along all 69 directions in PBEsol, and along the soft and polar ones (25 in r²SCAN+rVV10 and 17 in the LDA) in the others, with PBEsol's between the rest. Optical permittivities and Born charges are by perturbation theory, which VASP doesn't have for meta-GGAs. So each permittivity that is labelled r²SCAN+rVV10 has that functional's structure and forces, but PBEsol's optical part and Born charges on that structure. For fields of 1 MV/cm, the atoms are relaxed at fixed strain under the field's forces on their zero-field Born charges, with the symmetry that the field leaves. Gaps are on a finer mesh through Γ. A hybrid's is for the r²SCAN+rVV10 structure, as PBEsol's gap there plus the hybrid's change from it on a coarse mesh. The dielectric-dependent hybrid is PBE0 with its share of exact exchange set to 1 over PBEsol's mean optical permittivity there.", "definitions": "Permittivities are relative and at fixed strain, for one domain with classical ions at 0 K, and have no part from moving walls, hopping defects or carriers. a, b and c are the conventional axes of the ideal rutile structure, as this cell deforms them. Where it shears them, values along a, b and c are along the three perpendicular directions that lie nearest to them. A mean is a third of the trace. A numerical range is for every force constant being 0.1 eV/Å² stiffer or softer, and a permittivity is given as over a value where a direction that carries a dipole is too flat to resolve. The permittivity between two fields is the change in electric displacement over the change in field, each applied to the relaxed cell. An axis's soft mode is the lowest transverse vibration that gives at least a tenth of the ions' permittivity along it, or else the one that gives most. Where several give about a tenth, a slight change in the forces can change which that is. Even with no strain, a film's plane can split equal vibrations, and so their share. A negative frequency is an imaginary one. A polar distortion is one that allows a polarisation which the ions on their ideal sites wouldn't, and may be only a dopant's off-centring. Shifts are from the nearest ideal sites, less the anions' mean shift. Their polarisation has no part from the electrons, and includes that of the atoms that move around a dopant or vacancy, which isn't ferroelectricity. Space groups hold within 0.012 Å, and coordinations are Hoppe's effective ones. A cell's framework is the bonds of the cations on Ti's sites, up to 1.3 times each one's mean length. The cell counts as its phase while it keeps most of the ideal framework's bonds, gains few others, and keeps roughly its shape, so it may be tilted, distorted, or rebuilt around a dopant.", "known_errors": ["Against measurements, where the first method is judged by marks that were set beforehand. In these checks alone, a cell with any polar distortion counts as having a 1/ε of 0, since none of the measured crystals is ferroelectric.", "1/ε of rutile, anatase, SnO₂ and GeO₂ at room temperature, in r²SCAN+rVV10, PBEsol and the LDA: 7 values are off by a mean 27%, 31% and 21%, or with signs −23%, −31% and −19% (mark 20%). That misses.", "1/ε of rutile, titanates and BaZrO₃ under 50 K, in r²SCAN+rVV10, PBEsol and the LDA: 6 values are off by a mean 32%, 49% and 31%, or with signs −27%, −49% and −2.7% (mark 20%). That misses.", "1/ε between undoped oxides or their axes, in r²SCAN+rVV10, PBEsol and the LDA: 20 changes are off by 23%, 24% and 26% of their mean size (mark 50%); the sign is right in 20, 20 and 20 of 20 (mark 80%). That passes. Scored again afterwards, with each polar cell's own permittivity: 20 changes are off by 24%, 26% and 26% of their mean size; the sign is right in 20, 19 and 20 of 20.", "Anatase's soft mode under strain, with no measurement on strained rutile, in r²SCAN+rVV10, PBEsol and the LDA: 3 changes are off by 113%, 121% and 62% of their mean size (mark 50%); the sign is right in 3, 3 and 3 of 3 (mark 100%). That misses.", "SrTiO₃'s permittivity between ±1 MV/cm at room temperature, from a fit that is probably extrapolated, and which of two directions in rutile a field lowers more, in r²SCAN+rVV10, PBEsol and the LDA: 1 value is off by 39%, 54% and 17%, or with signs 39%, 54% and 17% (mark 30%); the sign is right in 1, 1 and 1 of 1 (mark 100%). That misses.", "Undoped oxides' soft modes at room temperature, in r²SCAN+rVV10, PBEsol and the LDA: 11 values are off by a mean 17%, 27% and 15%, or with signs −14%, −27% and −9% (mark 15%). That misses.", "Lattice constants from rutile to RuO₂, IrO₂ and SnO₂, in r²SCAN+rVV10, PBEsol and the LDA: 6 changes are off by 10%, 17% and 16% of their mean size (mark 20%); the sign is right in 6, 6 and 6 of 6 (mark 100%). That passes.", "Undoped oxides' lattice constants at room temperature, in r²SCAN+rVV10, PBEsol and the LDA: 12 values are off by a mean 0.2%, 0.3% and 1.2%, or with signs −0.2%, −0.3% and −1.2% (mark 0.5%). That passes.", "Undoped oxides' optical permittivity, which for the first method is PBEsol's on its structure, in r²SCAN+rVV10, PBEsol and the LDA: 7 values are off by a mean 15%, 16% and 15%, or with signs 15%, 16% and 15% (mark 10%). That misses.", "Undoped oxides' gaps, mostly optical ones, in HSE06, the dielectric-dependent hybrid, r²SCAN+rVV10, PBEsol and the LDA: 18 values are off by a mean 8%, 6%, 29%, 42% and 40%, or with signs −2.6%, 3.0%, −29%, −42% and −40% (mark 10%); 11 changes are off by 38%, 20%, 38%, 48% and 43% of their mean size (mark 50%); the sign is right in 10, 11, 10, 9 and 10 of 11 (mark 80%). That passes.", "Undoped rutile TiO₂ is much too soft here. Its permittivity in r²SCAN+rVV10 is about 270 along a and 440 along c, against a measured 90 and 167 at room temperature, and 115 and 251 at 4 K (Samara and Peercy). So it probably turns polar too readily with strain or dopants. In PBEsol even the stress-free crystal distorts, by its vibration at (½, ½, ¼), which the real one doesn't.", "A ferroelectric cell's permittivity is that of one frozen domain. So a dopant or strain that makes it more polar can lower it here, and yet raise it at room temperature, by bringing the Curie point nearer. No such permittivity has a check against measurements.", "A finer k-mesh moved a soft mode's force constant by up to 0.1 eV/Å² in rutile, anatase and SrTiO₃, which is about 3% of a permittivity of 100, and 30% of one of 1,000. Equivalent axes can differ by as much. Four cases were repeated whole on finer meshes, which moved their gaps by under 1%.", "In the first 63 repeats in Quantum ESPRESSO, with other potentials, PBEsol's 1/ε differed by a median 3%. Soft crystals differed more: KTaO₃'s permittivity was about 330 here and 2,500 there, and BaO's 109 and 75.", "The learned potential slightly favours polar forms. Of the first 135 cells that were searched again from another seed, two ended lower, by 1 and 4 meV per formula unit. "], "doubts": ["Some of these results are doubtful; see the notes after them."], "static_permittivity_normal_to_the_film": {"r²SCAN+rVV10": 99.5, "LDA": 64.9}, "static_permittivity_along_a_b_c": {"r²SCAN+rVV10": [140, 140, 630], "LDA": [154, 154, 231]}, "mean_static_permittivity": {"r²SCAN+rVV10": 303, "LDA": 180}, "principal_static_permittivities": {"r²SCAN+rVV10": [99.5, 180, 630], "LDA": [64.9, 231, 243]}, "optical_permittivity_along_a_b_c": {"LDA": [7.24, 7.24, 7.86]}, "normal to the film": {"static_permittivity's_numerical_range": {"r²SCAN+rVV10": [96.6, 103], "LDA": [63.8, 66.1]}, "permittivity_between_fields_of_±1_MV_per_cm": {"r²SCAN+rVV10": 117, "LDA": 65.8}, "polarisation_gained_in_each_field_uC_per_cm2": {"r²SCAN+rVV10": [10.28, 10.28], "LDA": [5.73, 5.73]}, "energy_stored_in_each_field_J_per_cm3": {"r²SCAN+rVV10": [5.54, 5.54], "LDA": [2.88, 2.88]}}, "soft_mode_along_a_b_c_per_cm": {"r²SCAN+rVV10": [120, 120, 58], "LDA": [75, 75, 39]}, "its_share_of_the_ions'_permittivity": {"r²SCAN+rVV10": [0.61, 0.61, 0.86], "LDA": [0.19, 0.19, 0.64]}, "gap_eV": {"r²SCAN+rVV10": 2.34, "LDA": 2.0, "HSE06": 3.51, "dielectric-dependent hybrid": 3.18}, "dielectric-dependent_hybrid's_share_of_exact_exchange": 0.134, "space_group": {"r²SCAN+rVV10": "Ima2, with a polar distortion", "PBEsol": "Ima2, with a polar distortion", "LDA": "Ima2, with a polar distortion"}, "a_b_c_A": {"r²SCAN+rVV10": [4.586, 4.586, 3.076], "LDA": [4.557, 4.557, 3.055]}, "angles_deg": {"r²SCAN+rVV10": [90.0, 90.0, 92.0], "LDA": [90.0, 90.0, 92.1]}, "volume_per_formula_unit_A3": {"r²SCAN+rVV10": 32.33, "LDA": 31.7}, "mean_polar_shift_of_Ti_along_a_b_c_A": {"r²SCAN+rVV10": [0.0, 0.0, 0.117], "LDA": [0.0, 0.0, 0.164]}, "polarisation_of_the_ions'_shifts_by_formal_charges_uC_per_cm2": {"r²SCAN+rVV10": 23.3, "LDA": 33.1}, "as_a_film": {"normal_along_a_b_c": [0.71, 0.71, 0.0], "electrode's_a_c_A": {"r²SCAN+rVV10": [4.747, 3.201], "LDA": [4.724, 3.192]}, "strain_of_a_c_that_sets_the_plane_percent": {"r²SCAN+rVV10": [1.78, 4.24], "LDA": [1.9, 4.67]}, "mean_stress_in_the_plane_GPa": {"r²SCAN+rVV10": 11.8, "LDA": 13.1}, "energy_over_the_stress-free_cell_meV_per_formula_unit": {"r²SCAN+rVV10": 88.3, "LDA": 105.3}}, "what_explains_them_in_r²SCAN+rVV10": {"by_element": {"Ti": {"mean_bond_A": 1.957, "shortest_bond_A": 1.807, "coordination": 5.5, "largest_shift_A": 0.21}, "O": {"largest_shift_A": 0.05}}, "framework's_bonds": {"ideal": 48, "lost": 0, "new": 0}, "valence_edge": {"over_the_mean_potential_at_the_oxygen_cores_eV": 122.76, "elements'_shares": {"O": 0.99}}, "conduction_edge": {"over_the_mean_potential_at_the_oxygen_cores_eV": 125.09, "elements'_shares": {"Ti": 0.95, "O": 0.05}}}, "changes": {"from": "rutile TiO₂, as a (110) film at 0% biaxial strain", "1000 over the static permittivity normal to the film": {"r²SCAN+rVV10": 6.4, "LDA": 10.3, "methods_agree_on_the_sign": "yes"}, "1000 over the mean static permittivity": {"r²SCAN+rVV10": 0.2, "LDA": 1.5, "methods_agree_on_the_sign": "too close to tell"}, "the permittivity between fields of ±1 MV/cm normal to the film": {"r²SCAN+rVV10": -76.0, "LDA": -97.2, "methods_agree_on_the_sign": "yes"}, "the gap, in eV": {"r²SCAN+rVV10": 0.13, "LDA": 0.16, "HSE06": 0.11, "dielectric-dependent hybrid": 0.18, "methods_agree_on_the_sign": "yes"}}, "r²SCAN+rVV10_structure": {"cell_A": [[4.506, 4.506, 0.0], [4.665, -4.665, 0.0], [-4.586, 0.08, -6.151]], "fractional_positions": {"Ti": "0.3723 0.8506 0.7445; 0.1222 0.6096 0.2444; 0.8723 0.3939 0.7445; 0.2398 0.2199 0.4796; 0.6222 0.1348 0.2444; 0.9903 0.0045 0.9806; 0.7398 0.7596 0.4796; 0.4903 0.4761 0.9806", "O": "0.3752 0.1815 0.7504; 0.3820 0.5793 0.7640; 0.0579 0.7473 0.5061; 0.4482 0.7473 0.5061; 0.1261 0.3182 0.2521; 0.1298 0.9284 0.2595; 0.1980 0.4999 0.0064; 0.8752 0.0689 0.7504; 0.8820 0.6848 0.7640; 0.5579 0.2587 0.5061; 0.9482 0.2587 0.5061; 0.6261 0.4340 0.2521; 0.3083 0.0064 0.0064; 0.6980 0.0064 0.0064; 0.6298 0.8311 0.2595; 0.8083 0.4999 0.0064"}}, "notes_on_the_results": {"doubts": ["In r²SCAN+rVV10, PBEsol and the LDA the cell is polar, so its permittivity may be a frozen ferroelectric's, and far from that at room temperature.", "In PBEsol and the LDA a vibration is so flat that the space group, and the directions of any tilts or polarisation, aren't settled."]}, "run_times": ["a search with the learned potential PET-MAD, 3 runs (12 to 24 atoms): 35 to 102 s each on 16 vCPUs (AMD EPYC).", "PBEsol relaxation in VASP, 16 runs (12 to 24 atoms): 206 to 1,277 s each on 16 vCPUs (AMD EPYC, Intel Xeon).", "PBEsol forces on displaced atoms in VASP, 12 runs (24 atoms): 512 to 1,164 s each on 16 vCPUs (AMD EPYC, Intel Xeon).", "r²SCAN+rVV10 relaxation in VASP, 6 runs (12 to 24 atoms): 654 to 1,492 s each on 16 vCPUs (AMD EPYC, Intel Xeon).", "PBEsol permittivity and Born charges by perturbation theory in VASP, 3 runs (24 atoms): 967 to 1,226 s each on 16 vCPUs (AMD EPYC).", "r²SCAN+rVV10 forces on displaced atoms in VASP, 11 runs (24 atoms): 473 to 1,251 s each on 16 vCPUs (AMD EPYC, Intel Xeon).", "r²SCAN+rVV10 relaxation under constant forces in VASP, 3 runs (24 atoms): 1,021 to 2,042 s each on 16 vCPUs (AMD EPYC).", "r²SCAN+rVV10 levels on a fine mesh in VASP (24 atoms): 527 s on 16 vCPUs (AMD EPYC).", "PBEsol relaxation under constant forces in VASP (24 atoms): 333 s on 16 vCPUs (Intel Xeon).", "PBEsol levels on a fine mesh in VASP, 3 runs (24 atoms): 208 to 295 s each on 16 vCPUs (AMD EPYC).", "LDA relaxation in VASP, 3 runs (12 to 24 atoms): 656 to 919 s each on 16 vCPUs (AMD EPYC).", "LDA forces on displaced atoms in VASP, 3 runs (24 atoms): 286 to 593 s each on 16 vCPUs (Intel Xeon).", "LDA permittivity and Born charges by perturbation theory in VASP (24 atoms): 823 s on 16 vCPUs (AMD EPYC).", "LDA relaxation under constant forces in VASP (24 atoms): 376 s on 16 vCPUs (AMD EPYC).", "LDA levels on a fine mesh in VASP (24 atoms): 141 s on 16 vCPUs (Intel Xeon).", "HSE06 single point in VASP, 2 runs (24 atoms): 426 to 667 s each on 32 vCPUs (AMD EPYC, Intel Xeon).", "dielectric-dependent hybrid single point in VASP (24 atoms): 488 s on 32 vCPUs (AMD EPYC)."]}